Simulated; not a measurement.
{"formula": "La4Hf3O12", "space_group": "P-1", "property": "spin–orbit splittings at the band edges", "method": {"name": "r²SCAN with spin–orbit coupling", "program": "dft", "known_error": "In our tests on 11 semiconductors with no atom heavier than tellurium, r²SCAN's split-off energies were typically 5% under the measured ones (in Carrier and Wei, arXiv:cond-mat/0403409), while its gaps are usually too narrow, and its spin splittings have had only one test against measurement (Sakano et al., arXiv:1205.3005)."}, "notes": ["The bands, and so the gap, were made self-consistent with spin–orbit coupling, with no atom moved.", "The crystal has an inversion, which with time reversal keeps every level twofold, so no band's spins are split.", "Coordinates of k are in the reciprocal axes of the conventional cell.", "The remaining notes are on the crystal's structure and ground state.", "The gap in r²SCAN is typically 20 to 30% too narrow, by our tests."], "structure": {"cell": {"a": 6.576, "b": 6.736, "c": 13.08, "alpha": 98.79, "beta": 98.36, "gamma": 99.41}, "sites": [["La", "2i", 0.1232, 0.1275, 0.3977], ["La", "2i", 0.1896, 0.3893, 0.6824], ["La", "2i", 0.2161, 0.3931, 0.1798], ["La", "2i", 0.3493, 0.7058, 0.9565], ["Hf", "2i", 0.1059, 0.1371, 0.9021], ["Hf", "2i", 0.3533, 0.6646, 0.451], ["Hf", "2i", 0.4827, 0.9887, 0.7458], ["O", "2i", 0.0501, 0.8431, 0.9581], ["O", "2i", 0.0533, 0.399, 0.8465], ["O", "2i", 0.1026, 0.8133, 0.4628], ["O", "2i", 0.1142, 0.4459, 0.3472], ["O", "2i", 0.1755, 0.0528, 0.7288], ["O", "2i", 0.2041, 0.0186, 0.2017], ["O", "2i", 0.3092, 0.3778, 0.0161], ["O", "2i", 0.3366, 0.4185, 0.5303], ["O", "2i", 0.4109, 0.0664, 0.9002], ["O", "2i", 0.4228, 0.6905, 0.7806], ["O", "2i", 0.4408, 0.7239, 0.3068], ["O", "2i", 0.4962, 0.8611, 0.5935]], "relaxed_in": "r²SCAN", "starting_structure": "a guess, made by putting other elements into another crystal's structure, and relaxing or resizing it with learned potentials"}, "values": {"r²SCAN_gap_without_the_coupling_eV": 4.2, "r²SCAN_gap_with_the_coupling_eV": 4.19, "valence_top_at": "zone-boundary point k = (0, 0.5, −0.5)", "conduction_bottom_at": "Γ", "valence_spin_splitting_meV": 0, "valence_spin_splitting_coefficient_α_eV_Å": 0, "conduction_spin_splitting_meV": 0, "conduction_spin_splitting_coefficient_α_eV_Å": 0}, "ground_state": {"method": "r²SCAN", "program": "dft", "energy_above_hull_meV_per_atom": 87, "magnetic_order": "none"}, "notes_on_the_results": {"notes": ["Without the coupling, neither edge is a threefold level that lies clear of the other bands, so no split-off energy is given."]}, "run_times": {"this_property": ["r²SCAN+SOC single point with band energies (38 atoms, 18 k-points, with a search for the band edges over many further k-points): 61 s on 16 vCPUs (AMD EPYC)."]}}